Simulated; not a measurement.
{"material": "amorphous SiO₂/largely crystalline HfO₂ with an oxide layer of 75% Ta and 25% Mg", "family": "dipole layers between amorphous silica and largely crystalline hafnia", "design": {"dopant": "Mg", "codopant": "Ta", "share": 75}, "added_cations_1e14_per_cm2": {"Mg": 1.81, "Ta": 5.44}, "method": "Learned potentials made this structure. NEP89 quenched the two films, and PET-MAD relaxed them, and then, with every mass set to 25 u, melted the middle of the stack at 5000 K, held it at 3200 K for 4.5 ps, cooled it to 1400 K in 9 ps and then to 100 K, and relaxed it. r²SCAN at 500 eV (PAW, Γ point, dipole correction) then relaxed it for up to 12 steps, towards 0.12 eV/Å. Atoms tagged 0 stayed where the potentials put them, and those tagged 2 moved as one body. The undoped stacks' and crystalline oxides' values were calculated beforehand in the DFT code, with the same PAW files. A threshold shift is the vacuum step of a blank, which is the same stack with a layer of HfO₂, less this stack's.", "check_against_measurements": "This method missed its check: for six elements, differences between mean shifts were 0.32 V off, where 0.25 was allowed and predicting no change gives 0.44. That supports a large change's direction, and not its size. The other quantities are unchecked.", "limits": "There is no silicon channel, gate metal or fixed charge, and the layer was put at the interface by hand. The potentials have no explicit long-range electrostatics. PET-MAD's energies favour large dipoles more than r²SCAN's do, so it probably exaggerates differences between layers. The slab's free faces can set its gap. The melt's height is fixed by an assumed volume for each oxide, which the added thickness mostly repeats.", "note": "This is one small glass. Its step scatters from glass to glass by 0.6 to 1.2 V, depending on the layer, so only the mean of many is a prediction. A state's shares are as the DFT code divides it among the atoms, and another division would give other shares.", "zero_of_the_shifts": "The blank only adds HfO₂ to HfO₂, which should shift nothing, yet its vacuum step lies 0.26 ± 0.05 V from that of the stack with no layer, for an unknown cause. So the zero of these shifts is unsure by about that much, and those from the blank were mostly more negative than the measured ones. This layer's mean shift is negative from the blank and positive from the stack with no layer, so the calculation doesn't show which way it moves a threshold.", "threshold_shift_of_all_cells_V": {"mean": -0.148, "standard_error": 0.067, "cells": 127, "mean_from_the_stack_with_no_layer": 0.116}, "r2SCAN": {"vacuum_step_hafnia_less_silica_eV": -1.196, "slab_gap_eV": 3.662, "highest_filled_state_shares": {"Si": 0.0, "O": 0.94, "Hf": 0.05, "Ta": 0.0, "Mg": 0.0}, "lowest_empty_state_shares": {"Si": 0.01, "O": 0.37, "Hf": 0.06, "Ta": 0.56, "Mg": 0.0}, "threshold_shift_V": -0.344, "largest_force_left_eV_per_angstrom": 0.118, "dopants": {"Mg": {"effective_coordination_number": 4.06, "oxygen_bond_angstrom": 2.021, "share_of_its_oxygens_on_Si": 0.25, "share_of_its_oxygens_on_Hf": 0.75}, "Ta": {"effective_coordination_number": 5.4, "oxygen_bond_angstrom": 1.97, "share_of_its_oxygens_on_Si": 0.21, "share_of_its_oxygens_on_Hf": 0.76}}, "Si_O_Si_bridges": 43, "oxygens_on_one_Si": 10, "O_O_bonds": 0}, "structure_from_the_learned_potentials": {"cell_angstrom": [10.5, 10.5, 30.0], "elements": "Si O Si O O O O Si Si Si O Si Si O O O O O Si O O O Si Si O O Si O O Si Si O Si O O O O O Si O O Si O O O O O Si Si O O O O Si Si O O O O O O Si Si O O O O Si O Si O O O Hf Hf O Hf Hf O Hf Hf O O O O O O O O O Hf Hf Hf O O O O O O O Hf Hf Hf Hf O O O O Hf O O O Hf O O Hf O O O O O Hf O O O O O Hf O O O O Hf O Hf Hf Hf Hf O O O O O Hf O O Ta O O O O Ta Mg O Ta O O Ta Ta O O O Mg O O O Ta O O", "tags": "1111100100001101100111010101011000010011100001010010110000011100101110112221112112112111112221111212111212121111121222121121221211121111121112211111111111111111111111111", "positions_angstrom": [[6.038, 6.664, 9.672], [9.695, 3.515, 14.988], [0.407, 3.682, 10.381], [5.995, 1.243, 12.466], [7.079, 0.756, 9.659], [4.228, 0.771, 6.216], [3.615, 0.023, 8.571], [0.78, 6.527, 10.224], [8.544, 1.323, 6.332], [1.654, 8.799, 6.837], [7.317, 7.693, 6.314], [6.32, 3.353, 6.369], [7.203, 2.032, 13.172], [6.814, 3.436, 10.186], [10.498, 6.438, 8.758], [8.085, 5.139, 11.828], [7.718, 1.122, 14.363], [3.289, 8.769, 6.668], [4.272, 9.977, 7.186], [6.781, 7.221, 11.025], [2.78, 0.814, 14.437], [0.582, 0.065, 12.5], [1.027, 1.058, 6.048], [6.199, 2.136, 9.415], [3.034, 5.487, 8.234], [4.794, 1.86, 10.228], [7.544, 6.204, 6.956], [10.432, 7.365, 11.316], [8.376, 9.32, 8.197], [4.533, 1.354, 11.766], [8.136, 3.723, 11.034], [3.107, 3.1, 7.343], [0.102, 6.146, 7.178], [7.594, 2.522, 5.784], [7.888, 10.376, 5.917], [9.346, 3.797, 9.971], [9.104, 5.886, 6.649], [1.35, 9.315, 8.378], [0.351, 4.594, 14.688], [9.634, 0.244, 10.267], [0.882, 5.09, 10.989], [2.081, 4.222, 7.878], [1.308, 1.248, 7.653], [0.946, 4.78, 6.87], [2.177, 1.953, 5.27], [1.682, 3.921, 14.016], [8.712, 1.345, 7.977], [7.46, 6.534, 12.34], [7.343, 9.203, 6.917], [6.665, 4.953, 6.376], [0.438, 2.461, 11.422], [1.139, 9.95, 5.79], [3.68, 0.004, 11.962], [3.663, 6.409, 9.4], [8.544, 0.18, 9.101], [5.803, 9.532, 7.308], [6.145, 2.661, 7.847], [0.892, 7.412, 6.528], [7.179, 6.339, 8.535], [8.316, 2.495, 12.088], [1.362, 3.495, 9.116], [0.375, 0.857, 11.155], [2.012, 0.276, 8.765], [4.918, 3.121, 5.532], [2.346, 7.033, 10.137], [10.025, 1.533, 5.688], [1.704, 0.682, 10.245], [10.293, 7.246, 12.955], [4.881, 5.55, 10.155], [3.613, 2.255, 6.043], [4.794, 7.568, 9.011], [8.613, 7.499, 13.113], [2.039, 9.633, 22.881], [9.045, 7.961, 24.012], [0.306, 5.525, 22.403], [2.113, 6.138, 18.74], [9.042, 2.644, 21.827], [7.726, 0.232, 16.077], [9.054, 4.535, 22.909], [5.215, 2.66, 17.794], [5.785, 7.789, 20.268], [7.296, 6.716, 24.14], [6.696, 3.484, 13.763], [7.158, 1.028, 21.591], [5.543, 1.569, 23.586], [0.442, 2.62, 18.557], [6.811, 1.14, 17.624], [3.431, 8.872, 20.166], [2.124, 1.333, 20.155], [5.58, 9.639, 19.114], [3.786, 0.234, 23.419], [7.287, 0.233, 23.43], [5.542, 7.97, 24.005], [0.6, 7.389, 16.393], [3.776, 3.582, 21.371], [1.332, 9.696, 15.684], [0.354, 9.008, 20.798], [3.797, 9.156, 24.722], [7.287, 6.32, 20.396], [9.046, 1.565, 23.602], [0.19, 0.871, 19.559], [0.192, 6.015, 17.937], [3.881, 0.302, 19.808], [3.806, 5.528, 22.402], [4.03, 6.23, 20.368], [2.044, 1.569, 23.584], [5.544, 1.8, 19.742], [2.034, 7.062, 22.205], [7.382, 5.48, 18.034], [4.041, 1.039, 21.65], [0.134, 6.239, 20.4], [0.906, 8.161, 13.606], [2.02, 2.618, 21.809], [5.556, 4.542, 22.899], [4.218, 2.063, 15.903], [0.284, 0.231, 23.429], [5.536, 7.061, 22.199], [3.795, 6.714, 24.142], [6.49, 6.301, 13.627], [0.291, 9.151, 24.73], [1.262, 0.057, 17.921], [7.298, 0.407, 19.586], [7.285, 9.154, 24.73], [3.561, 3.93, 17.868], [2.055, 4.539, 22.9], [0.296, 6.71, 24.148], [7.305, 3.625, 21.375], [7.31, 5.526, 22.401], [0.306, 3.617, 21.379], [9.226, 9.904, 18.663], [3.538, 9.326, 16.712], [5.544, 9.634, 22.87], [2.295, 9.778, 13.218], [9.024, 9.089, 15.93], [2.564, 7.839, 15.692], [9.232, 7.914, 20.192], [5.566, 2.644, 21.803], [2.041, 7.965, 24.01], [3.729, 1.121, 18.002], [9.496, 1.217, 16.656], [0.165, 1.149, 21.639], [9.048, 7.058, 22.204], [9.039, 9.629, 22.884], [1.824, 7.7, 20.256], [6.489, 9.181, 15.893], [0.496, 8.041, 18.629], [2.65, 0.611, 16.473], [7.099, 6.142, 16.114], [9.162, 4.438, 17.737], [10.407, 5.808, 13.735], [6.454, 3.76, 16.5], [3.166, 2.839, 14.434], [5.286, 8.662, 17.289], [4.301, 4.446, 14.76], [6.123, 4.784, 14.938], [8.855, 1.728, 19.905], [7.506, 8.979, 20.492], [0.007, 9.192, 17.1], [10.303, 2.875, 16.83], [5.678, 7.011, 18.39], [1.57, 2.24, 16.116], [3.792, 6.587, 16.722], [7.605, 7.773, 15.088], [3.412, 8.326, 14.06], [0.786, 4.869, 16.283], [5.751, 4.487, 18.788], [3.995, 5.632, 18.412], [3.784, 2.536, 12.69], [8.828, 6.931, 18.34]]}, "structure_after_r2SCAN": {"cell_angstrom": [10.5, 10.5, 30.0], "elements": "Si O Si O O O O Si Si Si O Si Si O O O O O Si O O O Si Si O O Si O O Si Si O Si O O O O O Si O O Si O O O O O Si Si O O O O Si Si O O O O O O Si Si O O O O Si O Si O O O Hf Hf O Hf Hf O Hf Hf O O O O O O O O O Hf Hf Hf O O O O O O O Hf Hf Hf Hf O O O O Hf O O O Hf O O Hf O O O O O Hf O O O O O Hf O O O O Hf O Hf Hf Hf Hf O O O O O Hf O O Ta O O O O Ta Mg O Ta O O Ta Ta O O O Mg O O O Ta O O", "tags": "1111100100001101100111010101011000010011100001010010110000011100101110112221112112112111112221111212111212121111121222121121221211121111121112211111111111111111111111111", "positions_angstrom": [[6.029, 6.694, 9.648], [9.713, 3.58, 14.873], [0.416, 3.713, 10.374], [5.998, 1.312, 12.398], [7.079, 0.765, 9.654], [4.228, 0.771, 6.216], [3.615, 0.023, 8.571], [0.792, 6.551, 10.206], [8.544, 1.323, 6.332], [1.654, 8.799, 6.837], [7.317, 7.693, 6.314], [6.32, 3.353, 6.369], [7.204, 2.108, 13.099], [6.821, 3.469, 10.15], [10.498, 6.438, 8.758], [8.102, 5.219, 11.74], [7.738, 1.181, 14.269], [3.289, 8.769, 6.668], [4.272, 9.977, 7.186], [6.781, 7.304, 10.966], [2.808, 0.91, 14.338], [0.554, 0.102, 12.492], [1.027, 1.058, 6.048], [6.211, 2.152, 9.404], [3.034, 5.487, 8.234], [4.787, 1.904, 10.17], [7.544, 6.204, 6.956], [10.441, 7.429, 11.255], [8.376, 9.32, 8.197], [4.532, 1.421, 11.709], [8.147, 3.784, 10.977], [3.107, 3.1, 7.343], [0.102, 6.146, 7.178], [7.594, 2.522, 5.784], [7.888, 10.376, 5.917], [9.367, 3.831, 9.923], [9.104, 5.886, 6.649], [1.35, 9.315, 8.378], [0.36, 4.667, 14.584], [9.626, 0.263, 10.267], [0.88, 5.123, 10.987], [2.081, 4.222, 7.878], [1.308, 1.248, 7.653], [0.946, 4.78, 6.87], [2.177, 1.953, 5.27], [1.689, 4.02, 13.893], [8.712, 1.345, 7.977], [7.476, 6.61, 12.265], [7.343, 9.203, 6.917], [6.665, 4.953, 6.376], [0.442, 2.494, 11.413], [1.139, 9.95, 5.79], [3.678, 0.076, 11.896], [3.669, 6.416, 9.389], [8.544, 0.18, 9.101], [5.803, 9.532, 7.308], [6.145, 2.661, 7.847], [0.892, 7.412, 6.528], [7.179, 6.339, 8.535], [8.334, 2.562, 12.033], [1.385, 3.503, 9.127], [0.359, 0.893, 11.146], [2.012, 0.276, 8.765], [4.918, 3.121, 5.532], [2.358, 7.049, 10.123], [10.025, 1.533, 5.688], [1.685, 0.694, 10.236], [10.302, 7.321, 12.888], [4.888, 5.581, 10.16], [3.613, 2.255, 6.043], [4.786, 7.573, 8.963], [8.624, 7.587, 13.027], [2.027, 9.699, 22.751], [9.033, 8.028, 23.881], [0.294, 5.591, 22.273], [2.116, 6.247, 18.611], [9.035, 2.717, 21.707], [7.734, 0.314, 15.984], [9.042, 4.602, 22.778], [5.209, 2.752, 17.687], [5.781, 7.866, 20.15], [7.283, 6.783, 24.009], [6.689, 3.555, 13.677], [7.14, 1.096, 21.463], [5.531, 1.636, 23.455], [0.442, 2.702, 18.451], [6.803, 1.214, 17.52], [3.417, 8.961, 20.067], [2.111, 1.405, 20.026], [5.567, 9.722, 19.011], [3.774, 0.3, 23.288], [7.275, 0.3, 23.3], [5.53, 8.036, 23.875], [0.609, 7.482, 16.278], [3.764, 3.663, 21.243], [1.354, 9.782, 15.543], [0.342, 9.103, 20.675], [3.785, 9.222, 24.591], [7.275, 6.386, 20.263], [9.033, 1.632, 23.471], [0.185, 0.948, 19.434], [0.199, 6.106, 17.826], [3.876, 0.39, 19.693], [3.793, 5.594, 22.271], [4.025, 6.3, 20.239], [2.032, 1.636, 23.453], [5.531, 1.881, 19.627], [2.022, 7.129, 22.074], [7.391, 5.557, 17.936], [4.013, 1.129, 21.531], [0.132, 6.322, 20.267], [0.952, 8.193, 13.534], [2.011, 2.688, 21.684], [5.544, 4.608, 22.768], [4.229, 2.144, 15.802], [0.272, 0.298, 23.298], [5.524, 7.128, 22.069], [3.783, 6.781, 24.012], [6.503, 6.377, 13.543], [0.279, 9.218, 24.6], [1.249, 0.147, 17.78], [7.293, 0.486, 19.465], [7.272, 9.221, 24.6], [3.553, 4.018, 17.748], [2.042, 4.606, 22.77], [0.284, 6.777, 24.018], [7.295, 3.694, 21.256], [7.298, 5.592, 22.271], [0.296, 3.698, 21.252], [9.211, 9.984, 18.513], [3.546, 9.422, 16.603], [5.532, 9.701, 22.739], [2.3, 9.86, 13.153], [9.04, 9.177, 15.79], [2.577, 7.927, 15.574], [9.228, 7.994, 20.069], [5.554, 2.718, 21.682], [2.029, 8.031, 23.88], [3.714, 1.222, 17.901], [9.491, 1.318, 16.545], [0.161, 1.236, 21.516], [9.036, 7.125, 22.073], [9.027, 9.695, 22.754], [1.815, 7.792, 20.137], [6.506, 9.264, 15.81], [0.482, 8.134, 18.512], [2.663, 0.705, 16.363], [7.102, 6.221, 16.021], [9.176, 4.52, 17.619], [10.372, 5.883, 13.658], [6.476, 3.83, 16.4], [3.172, 2.938, 14.339], [5.284, 8.758, 17.187], [4.301, 4.534, 14.678], [6.124, 4.862, 14.852], [8.851, 1.801, 19.785], [7.504, 9.051, 20.362], [0.01, 9.272, 16.969], [10.312, 2.962, 16.724], [5.671, 7.097, 18.272], [1.582, 2.34, 16.008], [3.8, 6.671, 16.596], [7.599, 7.856, 14.997], [3.448, 8.415, 13.964], [0.796, 4.964, 16.169], [5.746, 4.573, 18.67], [4.0, 5.72, 18.286], [3.787, 2.624, 12.597], [8.828, 7.013, 18.218]]}, "run_times": ["melt and quench of 2 cells with the learned potential PET-MAD, 64 runs (169 atoms): 2,224 to 4,476 s each on 4 vCPUs (AMD EPYC, Intel Xeon).", "r²SCAN relaxation, 128 runs (169 atoms): 119 to 1,225 s each on 16 vCPUs (AMD EPYC, Intel Xeon).", "HSE06 single point, 4 runs (169 atoms): 440 to 830 s each on 16 vCPUs (AMD EPYC, Intel Xeon)."]}